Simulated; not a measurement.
{"formula": "Cu2InBSe4", "space_group": "I-4", "property": "point defect", "of": {"defect": "In on Cu's site", "site": ["Cu", "2c", 0, 0.5, 0.25]}, "method": {"name": "r²SCAN supercell at one k-point, searched from several starting structures in PBEsol, corrected for its size, and set against HSE06's band edges", "program": "VASP 6.6.1, with our DFT code for the band edges and the permittivity, and pydefect 0.10.1 for the correction"}, "notes": ["The remaining notes are on the crystal's structure and ground state.", "r²SCAN puts Cu's and Ag's filled d levels too high, so such a compound's gap is typically 0.6 to 1.1 eV too narrow, and can close."], "caution": "Some of these results are doubtful; see the notes after them.", "structure": {"cell": {"a": 5.515, "c": 10.827}, "sites": [["Cu", "2a", 0, 0, 0], ["Cu", "2c", 0, 0.5, 0.25], ["In", "2b", 0, 0, 0.5], ["B", "2d", 0, 0.5, 0.75], ["Se", "8g", 0.2059, 0.2615, 0.8579]], "relaxed_in": "r²SCAN", "starting_structure": "a calculated one from the Open Quantum Materials Database"}, "values": {"host_band_gap_eV": 1.72, "stable_charges": [2, 1, 0], "transition_levels": [{"charges": "+2/+1", "above_valence_band_eV": 1.0, "below_conduction_band_eV": 0.71}, {"charges": "+1/0", "above_valence_band_eV": 1.02, "below_conduction_band_eV": 0.7}], "formation_energy_with_fermi_level_at_valence_band_top_eV": {"+2": 0.5, "+1": 1.5, "0": 2.52, "-1": 4.42, "-2": 6.08}, "formation_energy_with_fermi_level_in_mid_gap_eV": 2.21, "growth_for_these_energies": {"favours_the_defect": "most", "chemical_potentials_from_elements_at_0_K_eV": {"In": -1.47, "Cu": -0.14}, "in_equilibrium_with": ["the phases into which the crystal would decompose, in its place", "solid Cu₂InSe₃ from OQMD", "solid CuInSe₂ from the Materials Project"]}, "opposite_growth": {"chemical_potentials_from_elements_at_0_K_eV": {"In": -1.5, "Cu": -0.13}, "in_equilibrium_with": ["the phases into which the crystal would decompose, in its place", "solid BSe from our own calculations", "solid Cu₂InSe₃ from OQMD", "solid Cu₃BSe₄ from Alexandria"], "adds_to_formation_energy_eV": 0.06}, "unpaired_electrons": {"+2": 0, "+1": 1, "0": 0}, "capture_of_a_carrier": {"charge_before": 1, "captures": "hole", "zero_phonon_line_eV": 1.0, "relaxation_energy_eV": 0.29, "mean_phonon_energy_meV": 27, "huang_rhys_factor": 10.5, "classical_barrier_to_nonradiative_capture_eV": 0.45, "emission_peak_if_radiative_eV": 0.72, "emission_width_at_300_K_eV": 0.3}}, "ground_state": {"method": "r²SCAN", "program": "our DFT code", "energy_above_hull_meV_per_atom": 51, "magnetic_order": "none"}, "notes_on_the_results": {"notes": ["Charges from +2 to −2 were calculated, in a supercell of 48 atoms whose images lie 10.3 Å apart. There, at one mean-value k-point, away from Γ, VASP relaxed 20 defect structures with PBEsol, and then, with r²SCAN, the best at each charge that the defect held. A relaxation stops, often at its first step in the second functional, once it is predicted to gain under 4 meV more in the first or 8 meV in the second, and that gain is counted. One that runs out of steps may have up to 50 meV left. The size correction (after Kumagai and Oba) uses a static permittivity of 11.8. Of two sites it is on the one that is lowest at a charge of +2, by 0.23 eV in PBEsol. Its other charges were started only there, and on another site its levels may differ.", "Aligned by the mean electrostatic potential, HSE06's valence-band top lies 0.55 eV below r²SCAN's, and its conduction-band bottom 0.18 eV above r²SCAN's, whose gap is 0.98 eV with the supercell's settings. Unless it is said below, a deep level stays put while those edges move, so its depth changes by that edge's shift.", "No negative state was found to be stable in the gap (though the crossing (0/−2) lies only 0.07 eV inside the conduction band).", "At a charge of +2, it has 4 Se at 2.65 Å, where Cu had 4 Se at 2.46 Å. At a charge of +1, with one unpaired electron and 61% of the atoms' spin on one In and two Se, it has 4 Se at 2.75 Å, where Cu had 4 Se at 2.46 Å. At a charge of 0, it has 4 Se at 2.71 to 3.06 Å, 1 In at 3.02 Å and 1 Cu at 3.24 Å, where Cu had 4 Se at 2.46 Å, and lies 0.7 Å off the site, and one Se atom has moved 0.8 Å away from the defect's site.", "At a charge of −2 it or the atoms near it can rearrange, but the best such structure that was found misses being stable by 0.13 eV where it comes nearest: it has 2 In at 2.81 to 3.02 Å, 4 Se at 2.83 to 3.16 Å and 1 Cu at 3.14 Å, where Cu had 4 Se at 2.46 Å, and lies 0.9 Å off the site, and one Se atom has moved 1.2 Å away from the defect's site.", "These energies put the crystal 51 meV per atom above its competing phases of other formulas, so it is taken as level with them, which narrows the chemical potentials' range or fixes them.", "At a charge of +1 the defect can capture a hole from the valence-band top, which frees 1.00 eV. The atoms then move, by 3.6 amu^½ Å in mass-weighted distance, and give 0.29 eV to phonons, so the emission peaks at 0.72 eV. Of that relaxation, 0.02 eV is the correction for the cell's size, mostly for the ions' polarisation beyond it. The motion and its forces are only those within the cell. By the forces that set off that motion, the phonons' mean energy is 27 meV, and so the Huang–Rhys factor is 11. That makes the band 0.21 eV wide at half its height in the cold, and 0.30 eV at 300 K. The two states' parabolas cross 0.45 eV up, which is the classical barrier to capture without light. Any error in HSE06's gap passes into these energies. Stiff modes rule the phonons' mean energy, so the Huang–Rhys factor is a lower bound. In our tests in GaN, this method's emission peaks were 0.15 to 0.9 eV too low.", "No growth is in equilibrium with so unstable a crystal. Its own atoms' chemical potentials are on average 0.05 eV higher than those that are used, and one element's may be many times that, which would shift the formation energies, but not the levels.", "The charge +1 is stable by only 0.01 eV, which is within this method's error, so it may not be stable at all. Only the nearest neighbours are listed, so longer bonds may be left out."], "on_the_method": {"known_error": "This sort of defect wasn't checked systematically, but donors' levels deeper than 0.1 eV were 0.4 eV from measured ones on average, and anion vacancies' 0.6 eV; formation energies were 0.5 eV off for Schottky and Frenkel pairs, nearly all in halides, and a like calculation of neutral oxygen vacancies was 0.8 eV off."}}, "run_times": {"this_property": ["Our DFT code, r²SCAN single point (8 atoms, 4×4×4 k-mesh): 8 s on 4 vCPUs (AMD EPYC).", "Our DFT code, HSE06 single point with band energies (8 atoms, 5×5×5 k-mesh, bands at 2 k-points): 72 s on 16 vCPUs (AMD EPYC).", "Our DFT code, r²SCAN single point with band energies (8 atoms, 128 k-points, bands at 4 k-points): 11 s on 4 vCPUs (AMD EPYC).", "Our DFT code, r²SCAN DFPT Γ-point phonons, permittivity and Born charges with their ground state (8 atoms, 128 k-points, 432-point k-mesh for the density and further k-points of its own for the field's response): 2.2 min on 16 vCPUs (AMD EPYC).", "pydefect, finite-size charge corrections, 22 runs: 2 to 5 s each on 4 vCPUs, summing to 55 s.", "Its runs, timed or not, include those on the perfect crystal, and any on an element, but not those behind its hull of competing phases."]}}